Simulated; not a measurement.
{"formula": "Sr3CaPd8", "space_group": "R3m", "property": "Bader charges", "method": {"name": "r²SCAN, with Bader's analysis of the density", "program": "our DFT code", "known_error": "In our tests on over 100 crystals, our DFT code's and VASP's mean charges of an element differed by 0.01 e in the median, and by about 0.3 e at most, in perchlorates, where our DFT code's match a calculation with all the electrons."}, "notes": ["A Bader charge is not an oxidation state: in a salt it's usually smaller, and in an alloy it also counts how the atoms share the space.", "Our own script averages the atoms' charges, and gives any maximum of the density on a bond between two like atoms of a non-metal or metalloid to those atoms.", "Electrons between the atoms, as in an electride, count as an atom's unless the density has a maximum there."], "structure": {"cell": {"a": 5.525, "c": 27.055}, "sites": [["Sr", "3a", 0, 0, 0], ["Sr", "3a", 0, 0, 0.1256], ["Sr", "3a", 0, 0, 0.5019], ["Ca", "3a", 0, 0, 0.6264], ["Pd", "3a", 0, 0, 0.3131], ["Pd", "3a", 0, 0, 0.8134], ["Pd", "9b", 0.1664, 0.8336, 0.8977], ["Pd", "9b", 0.1673, 0.8327, 0.3957]], "relaxed_in": "r²SCAN", "starting_structure": "a calculated one from the Alexandria database"}, "values": {"mean_charges_e": {"Sr": 1.33, "Ca": 1.38, "Pd": -0.67}, "mean_basin_volumes_Å3": {"Sr": 17.7, "Ca": 13.9, "Pd": 21.4}}, "ground_state": {"method": "r²SCAN", "program": "our DFT code", "energy_above_hull_meV_per_atom": 5, "magnetic_order": "none"}, "run_times": {"this_property": ["Our DFT code, r²SCAN single point with Bader charges (12 atoms, 392 k-points): 56 s on 4 vCPUs (Intel Xeon)."]}}